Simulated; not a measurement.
{"formula": "Ta5Ga3", "space_group": "I4/mcm", "property": "plasma frequency and Fermi velocity", "method": {"name": "r²SCAN", "program": "The DFT code and BoltzTraP2 26.3.1", "known_error": "In our tests on 28 metals, its plasma frequencies missed the measured ones by 13% in the median and were mostly too high, most of all in the magnets Fe and FeSn, at 1.7 and 2.6 times the measured."}, "notes": ["BoltzTraP2 interpolated the bands from 1380 irreducible k-points. The sums over the Fermi surface are at 300 K, without spin–orbit coupling. The plasma frequency is Drude's, unscreened. All electrons are taken to have one mean free path λ, which isn't calculated. Correlations that make electrons heavier are left out."], "values": {"plasma_frequency_eV": 2.68, "rms_fermi_velocity_1e5_m_per_s": 2.88, "resistivity_times_mean_free_path_1e-16_ohm_m2": 22.3, "lowest_plasma_frequency_eV": 1.96, "highest_plasma_frequency_eV": 3.73, "resistivity_times_mean_free_path_along_best_axis_1e-16_ohm_m2": 13.5, "resistivity_times_mean_free_path_along_worst_axis_1e-16_ohm_m2": 33.2}, "structure": {"cell": {"a": 10.207, "c": 5.095}, "sites": [["Ta", "4b", 0, 0.5, 0.25], ["Ta", "16k", 0.0756, 0.2215, 0], ["Ga", "4a", 0, 0, 0.25], ["Ga", "8h", 0.1654, 0.6654, 0]], "relaxed_in": "r²SCAN", "starting_structure": "a calculated one from the Materials Project"}, "ground_state": {"method": "r²SCAN", "program": "dft", "energy_above_hull_meV_per_atom": 14, "magnetic_order": "none"}, "notes_on_the_results": {"notes": ["The plasma frequency is 1.96 eV in the ab plane and 3.73 along c, with a root mean square of 2.68. On their own k-mesh, these sums have 0.55 states per eV and atom at the Fermi level.", "The resistivity times λ is 33.2 × 10⁻¹⁶ Ω m² in the ab plane and 13.5 along c, with a harmonic mean of 22.3."]}, "run_times": {"this_property": ["r²SCAN single point with band energies, 10 runs (16 atoms, 160 k-points): from 10 s (bands at 42 k-points) to 59 s (bands at 320 k-points) on 16 vCPUs, summing to 4.8 min.", "BoltzTraP2, band interpolation and Boltzmann transport, 5 runs (16 atoms, 8 bands): from 3 s (42 irreducible k-points) to 15 s (1,380 irreducible k-points) on 4 vCPUs (AMD EPYC), summing to 29 s.", "Together these used 79 vCPU-minutes."]}}